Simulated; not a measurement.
{"series": "Na on C's site in diamond, at each charge, as a scatterer of heat", "what_changes": "the charge", "about": "These values are gathered from the members' own records, and the series may have further members that aren't given here. A pair of members is compared in the methods that have both. The methods disagree on it if two put it in opposite orders, each by more than any stated margin, and it's otherwise too close to tell if one is within that margin. Signs are counted likewise. A percentage is null where the mean size is within the margin. Agreement between methods doesn't show that they're right.", "quantities": [{"quantity": "the thermal resistivity that 1e20 defects per cm³ add at 300 K, in m K/kW", "methods_and_checks": ["Each value is from VASP's force constants in that method, our T-matrix for one defect, and phono3py's Boltzmann equation, with our own sum over the three lowest branches. HSE06 and PBEsol take part of their force constants from r²SCAN, so the three aren't independent. Scattering by free carriers is left out, and for dopants that give them the measured added resistivity is typically four times r²SCAN's. For other impurities r²SCAN's is typically off by a factor of 1.6, either way. Both missed our pass mark of 1.5. Defects nearly always lower the conductivity, so the tally of signs says little here."], "members": [{"member": "a charge of +1", "note": "It's rough in every method, for a reason that its own record gives.", "r²SCAN": 1.47, "HSE06": 1.34, "PBEsol": 1.47}, {"member": "a charge of 0", "note": "It's rough in r²SCAN and HSE06, for a reason that its own record gives.", "r²SCAN": 1.35, "HSE06": 1.26, "PBEsol": 1.45}], "agreement": {"all methods": {"on_each_member's_sign": {"agree": 2, "disagree": 0}, "on_each_pair's_order": {"agree": 1, "disagree": 0}}, "HSE06 against r²SCAN": {"on_each_member's_sign": {"agree": 2, "disagree": 0}, "on_each_pair's_order": {"agree": 1, "disagree": 0}, "mean_difference": -0.11, "mean_absolute_difference_as_percent_of_the_mean_size": 7.8, "mean_absolute_difference_in_changes_between_members_as_percent_of_their_mean_size": 33.3}, "PBEsol against r²SCAN": {"on_each_member's_sign": {"agree": 2, "disagree": 0}, "on_each_pair's_order": {"agree": 1, "disagree": 0}, "mean_difference": 0.05, "mean_absolute_difference_as_percent_of_the_mean_size": 3.5, "mean_absolute_difference_in_changes_between_members_as_percent_of_their_mean_size": 83.3}}}, {"quantity": "the fall in the conductivity, as a mean over directions, at 300 K with 1e20 defects per cm³, in per cent", "methods_and_checks": ["Each value is from VASP's force constants in that method, our T-matrix for one defect, and phono3py's Boltzmann equation, with our own sum over the three lowest branches. HSE06 and PBEsol take part of their force constants from r²SCAN, so the three aren't independent. Scattering by free carriers is left out, and for dopants that give them the measured added resistivity is typically four times r²SCAN's. For other impurities r²SCAN's is typically off by a factor of 1.6, either way. Both missed our pass mark of 1.5. Defects nearly always lower the conductivity, so the tally of signs says little here."], "members": [{"member": "a charge of +1", "note": "It's rough in every method, for a reason that its own record gives.", "r²SCAN": 76.8, "HSE06": 77.1, "PBEsol": 76.5}, {"member": "a charge of 0", "note": "It's rough in r²SCAN and HSE06, for a reason that its own record gives.", "r²SCAN": 75.3, "HSE06": 76.0, "PBEsol": 76.3}], "agreement": {"margin": 1.0, "all methods": {"on_each_member's_sign": {"agree": 2, "disagree": 0}, "on_each_pair's_order": {"agree": 0, "disagree": 0, "too_close_to_tell": 1}}, "HSE06 against r²SCAN": {"on_each_member's_sign": {"agree": 2, "disagree": 0}, "on_each_pair's_order": {"agree": 1, "disagree": 0}, "mean_difference": 0.5, "mean_absolute_difference_as_percent_of_the_mean_size": 0.7, "mean_absolute_difference_in_changes_between_members_as_percent_of_their_mean_size": 26.7}, "PBEsol against r²SCAN": {"on_each_member's_sign": {"agree": 2, "disagree": 0}, "on_each_pair's_order": {"agree": 0, "disagree": 0, "too_close_to_tell": 1}, "mean_difference": 0.35, "mean_absolute_difference_as_percent_of_the_mean_size": 0.9, "mean_absolute_difference_in_changes_between_members_as_percent_of_their_mean_size": 86.7}}}, {"quantity": "the guest's mean stiffness against being moved alone, as a change in per cent from that of the atom that it replaces", "methods_and_checks": ["Each value is from VASP's force constants in that method, our T-matrix for one defect, and phono3py's Boltzmann equation, with our own sum over the three lowest branches. HSE06 and PBEsol take part of their force constants from r²SCAN, so the three aren't independent. Scattering by free carriers is left out, and for dopants that give them the measured added resistivity is typically four times r²SCAN's. For other impurities r²SCAN's is typically off by a factor of 1.6, either way. Both missed our pass mark of 1.5."], "members": [{"member": "a charge of +1", "note": "It's rough in every method, for a reason that its own record gives.", "r²SCAN": -63.0, "HSE06": -65.0, "PBEsol": -64.0}, {"member": "a charge of 0", "note": "It's rough in r²SCAN and HSE06, for a reason that its own record gives.", "r²SCAN": -61.0, "HSE06": -62.0, "PBEsol": -61.0}], "agreement": {"margin": 2.0, "all methods": {"on_each_member's_sign": {"agree": 2, "disagree": 0}, "on_each_pair's_order": {"agree": 0, "disagree": 0, "too_close_to_tell": 1}}, "HSE06 against r²SCAN": {"on_each_member's_sign": {"agree": 2, "disagree": 0}, "on_each_pair's_order": {"agree": 0, "disagree": 0, "too_close_to_tell": 1}, "mean_difference": -1.5, "mean_absolute_difference_as_percent_of_the_mean_size": 2.4, "mean_absolute_difference_in_changes_between_members_as_percent_of_their_mean_size": null}, "PBEsol against r²SCAN": {"on_each_member's_sign": {"agree": 2, "disagree": 0}, "on_each_pair's_order": {"agree": 0, "disagree": 0, "too_close_to_tell": 1}, "mean_difference": -0.5, "mean_absolute_difference_as_percent_of_the_mean_size": 0.8, "mean_absolute_difference_in_changes_between_members_as_percent_of_their_mean_size": null}}}]}